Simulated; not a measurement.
{"material": "amorphous La₅₉Si₃₀Zr₁₁ oxide", "nominal_atomic_percent": {"La": 21.81, "O": 63.03, "Si": 11.09, "Zr": 4.07}, "how_its_cells_were_made": "The learned potential PET-MAD-S 1.6 cooled 6 melts of about 100 atoms (starting temperature 3700 to 4500 K) at 82 to 98 K/ps, with its pressure corrected to DFT's, to 45% of their starting temperature, and then to 300 K in a few ps. VASP, in r²SCAN+rVV10 without spin, then relaxed each glass's atoms and volume at 0 K. Springs kept the hot anions from pairing. So fast a quench leaves more disorder than a real glass has, and the composition may really crystallise or unmix.", "cell": "Number 4 of 6. One cell's values scatter about the glass's.", "atoms_in_the_cell": {"La": 22, "O": 63, "Si": 11, "Zr": 4}, "structure": {"method": "A learned potential's quench, last relaxed in r²SCAN+rVV10 by our DFT code.", "cubic_cell_side_angstrom": 11.502, "positions_angstrom": {"La": [[3.29, 10.98, 0.51], [6.52, 1.2, 1.34], [3.2, 1.96, 3.27], [6.81, 6.1, 10.52], [5.71, 4.29, 4.59], [11.03, 3.01, 5.61], [6.42, 8.13, 7.19], [8.06, 0.04, 9.45], [9.48, 4.27, 1.55], [2.17, 11.41, 6.48], [1.65, 5.38, 3.13], [0.96, 8.95, 3.3], [4.57, 7.42, 2.15], [3.72, 4.35, 0.54], [7.93, 9.33, 1.46], [0.68, 6.38, 7.14], [4.81, 2.29, 9.52], [1.77, 7.75, 11.09], [10.81, 11.44, 0.51], [5.68, 10.51, 4.25], [9.29, 10.05, 5.84], [8.57, 4.67, 7.41]], "O": [[10.92, 2.49, 0.73], [6.41, 6.35, 3.47], [7.26, 6.09, 5.87], [10.45, 8.82, 1.32], [2.91, 7.17, 3.97], [6.12, 0.72, 8.27], [8.27, 9.57, 7.91], [10.84, 4.55, 3.62], [11.28, 11.04, 2.71], [5.9, 9.2, 2.31], [5.49, 5.8, 0.78], [4.27, 0.11, 2.6], [4.43, 4.59, 9.83], [2.57, 9.4, 5.11], [1.0, 10.26, 8.01], [7.77, 8.47, 4.81], [11.06, 4.17, 8.01], [10.62, 8.06, 7.36], [2.48, 3.52, 8.04], [10.74, 7.53, 10.52], [10.3, 10.26, 9.59], [3.59, 0.34, 8.68], [1.57, 1.02, 0.99], [8.71, 6.9, 0.66], [8.15, 2.66, 2.5], [11.25, 6.27, 1.31], [2.62, 6.29, 1.17], [1.71, 3.43, 1.82], [9.99, 1.01, 4.57], [8.96, 6.38, 3.74], [1.66, 4.33, 5.62], [6.93, 3.92, 8.94], [2.38, 9.12, 1.62], [1.06, 1.33, 4.31], [0.26, 0.84, 9.73], [7.57, 11.33, 2.95], [1.17, 10.13, 10.71], [5.64, 10.94, 11.11], [8.35, 3.15, 5.56], [0.62, 1.71, 7.16], [9.06, 2.28, 9.07], [10.24, 5.45, 5.93], [3.31, 2.18, 5.74], [0.06, 6.99, 4.38], [5.92, 2.01, 4.0], [8.49, 4.23, 10.95], [8.27, 6.8, 8.6], [2.08, 6.4, 9.13], [5.33, 6.84, 8.63], [7.6, 11.46, 5.6], [5.38, 9.75, 8.82], [8.5, 11.26, 0.22], [2.95, 7.14, 6.65], [0.07, 10.53, 5.15], [6.92, 8.66, 10.69], [4.98, 8.23, 5.25], [7.01, 1.99, 10.66], [1.59, 3.13, 10.73], [3.93, 4.25, 3.18], [4.22, 4.55, 6.55], [4.64, 10.74, 6.52], [4.43, 2.07, 0.37], [4.19, 8.71, 11.02]], "Si": [[1.04, 2.52, 0.64], [4.92, 11.16, 8.03], [10.36, 5.91, 4.39], [10.27, 7.35, 0.61], [3.37, 7.99, 5.33], [7.55, 6.88, 4.46], [5.52, 9.44, 10.47], [7.96, 3.09, 9.94], [2.88, 3.56, 6.42], [11.36, 0.28, 4.12], [0.39, 10.74, 9.39]], "Zr": [[3.77, 5.71, 8.32], [9.58, 8.29, 8.93], [0.64, 2.73, 8.86], [7.9, 1.57, 4.33]]}}, "density": {"method": "The volume that VASP's r²SCAN+rVV10 gave after the learned potential's quench.", "known_error": "It was 4% from the measured density (root mean square) in 45 oxide glasses and dense films.", "g_per_cm3": 5.17}, "thermal_conductivity": {"method": "Calculated by the harmonic theory of Allen and Feldman, in r²SCAN+rVV10 without spin, by our plane-wave PAW DFT code. That relaxed the cell's atoms again at its volume, to 0.003 eV/Å, and found its force constants by perturbation theory, at 500 eV and Γ. They were interpolated to 4×4×4 wavevectors, with the long-ranged forces of the Born charges. A mode's diffusivity sums its couplings to the others by the heat flux, and we gave that sum's delta function a Gaussian's standard deviation of 0.97 meV, which is four spacings of the lower half of the modes. The modes have Bose–Einstein statistics, and the structure is frozen at every temperature. Anharmonicity, the long free paths of sound waves, any electrons' heat and a film's interfaces are left out.", "known_error": "It usually reads low, and it failed its check on films. For about 55 bulk oxide glasses at room temperature, it gave a median 0.8 of the measured value, and 0.65 to 1.1 for eight in ten. About a quarter of those were measured as diffusivities, which we multiplied by our own heat capacities. For 19 oxide and nitride films the median was 0.8 too, but that range was 0.5 to 1.6, and it predicted the changes between one laboratory's films no better than assuming none. In–Zn and In–Ga–Zn oxides read 0.45 to 0.75, and no oxide of Hf or Zr could be checked. Other temperatures are nearly unchecked, and the cold values can be much lower still, as Si₃N₄'s was at 100 K.", "cautions": ["Some of these results are doubtful; see the notes after them."], "at_300_k_w_per_m_k": 0.663, "along_x_y_and_z_at_300_k_w_per_m_k": [0.671, 0.695, 0.622], "by_temperature_w_per_m_k": {"100 K": 0.39, "150 K": 0.502, "200 K": 0.576, "250 K": 0.627, "300 K": 0.663, "400 K": 0.706, "500 K": 0.731, "600 K": 0.746}, "notes_on_the_results": {"cautions": ["In this cell, some interpolated modes away from Γ are imaginary, and are left out."]}}, "dielectric_response": {"method": "Perturbation theory in r²SCAN+rVV10 by our DFT code, on a shifted 2×2×2 mesh, with the ions' part from the harmonic modes at Γ. One soft mode can dominate that part in a cell.", "known_error": "These weren't themselves checked against measurements. In 356 oxide cells both constants were a median 2% above those of a method in VASP, whose static constant erred by about 25% against measured oxides. That one was 1.6 to 1.8 times too high for five of nine films with much La or Zr, and only 0.4 to 0.6 of the four highest measured constants, those of Nb₂O₅, SrTa₂O₆, LaLuO₃ and a bismuth borate.", "electronic_dielectric_constant": 3.64, "static_dielectric_constant": 18.5, "mean_born_charges_e": {"La": 4.08, "O": -2.27, "Si": 3.14, "Zr": 4.74}}, "run_times": ["r²SCAN+rVV10 relaxation, perturbation theory with a field and Allen–Feldman sums in our DFT code (100 atoms): 674 s on 16 vCPUs (AMD EPYC)."]}